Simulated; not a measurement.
{"title": "On ZnF₂(110) with one added ZnF₂ unit, SiCl₄ hands one Cl to one Zn atom, and leaves with one of the surface's halogen atoms", "sort": "barrier of a ligand exchange", "process": "A model of a step in thermal atomic layer etching. Materials and reagents are varied systematically, so this pair needn't be a known or workable etch.", "equation": "F* + SiCl₄ → Cl* + SiFCl₃", "notation": "A star marks what is bound to the surface. Each gas is the one written molecule, though some would condense or form dimers, as those of Al and Ga do strongly.", "surface": "ZnF₂(110) with one added ZnF₂ unit. The reacting atom is the added Zn. It starts with 5 F as neighbours, of which no F is terminal. Only paths that hand the ligand to that atom were searched.", "series": [{"series": "On fluorides and fluorinated surfaces, SiCl₄ hands one Cl to a metal atom, and leaves with one of the surface's halogen atoms", "what_changes": "the surface", "here": "ZnF₂(110) with one added ZnF₂ unit"}, {"series": "On surfaces of ZnF₂, SiCl₄ hands one Cl to a metal atom, and leaves with one of the surface's halogen atoms", "what_changes": "the face or the site", "here": "ZnF₂(110) with one added ZnF₂ unit"}, {"series": "On ZnF₂(110) with one added ZnF₂ unit, a reagent hands one Cl to one Zn atom, and leaves with one of the surface's halogen atoms", "what_changes": "the reagent", "here": "SiCl₄"}, {"series": "On ZnF₂(110) with one added ZnF₂ unit, MCl₄ hands one Cl to one Zn atom, and leaves with one of the surface's halogen atoms", "what_changes": "the central atom M", "here": "Si"}, {"series": "On ZnF₂(110) with one added ZnF₂ unit, a compound of Si hands one Cl to one Zn atom, and leaves with one of the surface's halogen atoms", "what_changes": "the ligands that stay", "here": "SiCl₄"}, {"series": "On ZnF₂(110) with one added ZnF₂ unit, SiCl₄ hands one Cl after another to one Zn atom", "what_changes": "the number that the atom has already", "here": 0}, {"series": "On ZnF₂(110) with one added ZnF₂ unit, SiL₄ hands one L to one Zn atom, and leaves with one of the surface's halogen atoms", "what_changes": "the ligand L", "here": "Cl"}], "method": {"slab": "The slab was cut from the crystal, at r²SCAN+rVV10's lattice, as a stoichiometric and nonpolar one whose ending the learned potential PET-MAD chose. Both its sides were relaxed in r²SCAN+rVV10 before its lowest atoms were held. One formula unit was then put on top, in the lowest place that the potential found, as a model of a rough surface. For this record DFT relaxed all but the 40 held atoms of the slab's 147 (Zn₄₉F₉₈), in a periodic cell of 13.24 by 14.13 Å at 62° (1.65 nm²) that is 27.5 Å high.", "dft": "Plane-wave PAW DFT, with a cutoff of 570 eV (around which the plane waves fade out), the Γ point alone, Gaussian smearing of 0.02 eV and a dipole correction. Each gas is one molecule in a box, at the same cutoff. Structures were converged on r²SCAN+rVV10's own forces, to 0.03 eV/Å unless a doubt says otherwise, by our optimiser, in which a learned potential only chooses the next point. Each energy is then a single point with a search for lower electronic states, magnetic ones included. The values in HSE06-D3(BJ), rev-vdW-DF2, RPBE and ωB97M-V are such single points on r²SCAN+rVV10's structures, and not those methods' own minima or saddles. RPBE has no dispersion term, so can put a state that dispersion binds, as it does a large adsorbed molecule, far too high.", "search": "Paths were searched with the potential PET-MAD (PET-MAD-S 1.6, learned from r²SCAN without spin), with D3(BJ) added. From 64 choices of reacting atoms it relaxed 195 poses with the bonds half made, tried to climb from 34 of them to saddles, and drove the bonds from 20 other starts, and found 26 paths, repeats included. The choices were of these sorts: Si goes to a bridging F of the same Zn atom; Si goes to a bridging F that isn't bonded to that Zn atom. 3 of the lowest paths were then tried in DFT. The record gives one that runs downhill from the gas if there is one, and otherwise the lowest, preferring those without side reactions. Each saddle has a negative curvature in DFT, and was followed down on both sides. A lower path, or another reaction altogether, may exist. Any barrier between the gas and the path's start wasn't searched for in DFT. Where a path's products lie above its saddle, it was ranked mostly by their energy in the potential. The potential also searched for deeper bound states, from about 30 starts in which the ligand had already passed. In r²SCAN+rVV10, none had a rise to the products over 0.1 eV above the path's largest.", "zero_point_terms": "They are harmonic, from the vibrations of 16 atoms at and around the reacting bonds, with all the others held.", "warnings": "The optimiser's points go through the program's interface for dynamics, which can warn of a trajectory's energy whenever the search jumps to an unrelated structure. A real change of electronic state at a given structure shows against its single point, and is then listed as a doubt."}, "known_errors": ["This sort missed our check against the temperatures at which chlorosilanes begin to exchange Cl for F on fluoride powders, which tests only an order. Over 14 cases, the path's highest point over the free reagent in r²SCAN+rVV10 put 16 of 22 like pairs (73%) in the measured order, where the mark was 75% and chance gives 50%. No other reagent or sort of surface was tested. Si(CH₃)₄, which doesn't react, lay above SiCl₄ on 5 of the 5 fluorides that have both values, where the mark was 5 of 6. No single step's measured barrier was found.", "A search with twice the effort and another seed led DFT to a highest saddle or a product over 0.1 eV lower in 8 of 28 repeated cases (by up to 1.19 eV), and to another sort of outcome in 3. On bare oxides alone, it found a lower one in 4 of 7. A finer k-mesh changed 14 cases' energies by 0.003 eV on average (0.4% of their mean size), and by at most 0.01.", "Molecules and crystals passed our check of the changes between like cases, against measured or tabulated enthalpies, which include the vibrations that these energies lack. r²SCAN+rVV10's mean errors, with their shares of the enthalpies' mean size, were 0.17 eV (5%) for 19 sublimations of halides, 0.10 eV (9%) for 13 gaseous dimers and adducts, 0.31 eV (33%) for 9 gas reactions that each exchange two to four F for Cl (half of it from InF₃ alone) and 0.33 eV (35%) for 4 reactions that form gaseous acetylacetonates. In the first two groups its values mostly lie above the enthalpies. On r²SCAN+rVV10's structures the four shares were 4, 8, 50 and 52% in HSE06-D3(BJ); 11, 10, 39 and 46% in rev-vdW-DF2; 43, 42, 41 and 53% in RPBE; 4, 5, 35 and 24% in ωB97M-V.", "Energies are electronic ones, extrapolated to no smearing, with no zero-point, thermal or entropy terms and no spin–orbit coupling. They hold for this slab and coverage, and the slab's size wasn't varied for this case."], "doubts": ["Some of these results are doubtful; see the notes after them."], "reacting_bonds": {"site_and_mechanism": "Si goes to a bridging F of the same Zn atom", "bonds_to_form": ["Cl151–Zn145", "Si148–F147"], "bonds_to_break": ["Si148–Cl151"], "bonds_free_to_break_or_stay": ["F147–Zn44", "F147–Zn145"]}, "outcome": "One saddle was found on the path. The step's largest rise is from the path's end to the products apart.", "values": [{"quantity": "barrier", "definition": "The energy of the saddle less that of the adsorbed complex. The path itself starts 0.07 eV above the latter, and no barrier between those two was calculated.", "eV": {"r²SCAN+rVV10": 0.17, "HSE06-D3(BJ)": 0.14, "rev-vdW-DF2": 0.11, "RPBE": 0.03, "ωB97M-V": 0.12}, "agreement": "The slab's 4 methods with dispersion span 0.06 eV, or 35% of r²SCAN+rVV10's value.", "zero_point_term_to_add_eV": {"r²SCAN+rVV10": 0.0}}, {"quantity": "saddle's energy from the gas", "definition": "The energy of the saddle less that of the reactants apart. It's negative where the saddle lies below the gas's level.", "eV": {"r²SCAN+rVV10": -0.64, "HSE06-D3(BJ)": -0.6, "rev-vdW-DF2": -0.48, "RPBE": 0.42, "ωB97M-V": -0.61}, "agreement": "The slab's 4 methods with dispersion agree on the sign, and span 0.16 eV, or 25% of r²SCAN+rVV10's value. RPBE, without dispersion, has the opposite sign to r²SCAN+rVV10.", "zero_point_term_to_add_eV": {"r²SCAN+rVV10": 0.01}}, {"quantity": "reverse barrier", "definition": "The energy of the saddle less that of the path's end.", "eV": {"r²SCAN+rVV10": 0.74, "HSE06-D3(BJ)": 0.86, "rev-vdW-DF2": 0.81, "RPBE": 1.06, "ωB97M-V": 0.8}, "agreement": "The slab's 4 methods with dispersion span 0.12 eV, or 16% of r²SCAN+rVV10's value.", "zero_point_term_to_add_eV": {"r²SCAN+rVV10": -0.01}}, {"quantity": "largest rise", "definition": "Each method's own largest rise from one state to a later one, between the reactants and the products, among the states that it calculated. In r²SCAN+rVV10 it's from the path's end to the products apart.", "eV": {"r²SCAN+rVV10": 0.87, "HSE06-D3(BJ)": 0.77, "rev-vdW-DF2": 0.59, "RPBE": 0.42, "ωB97M-V": 0.8}, "agreement": "The slab's 4 methods with dispersion span 0.28 eV, or 32% of r²SCAN+rVV10's value.", "zero_point_term_to_add_eV": {"r²SCAN+rVV10": -0.02}}, {"quantity": "adsorption energy", "definition": "The energy of the adsorbed complex less that of the reactants apart. It's negative where the gas binds, before it reacts. Only places near the reacting sites were searched.", "eV": {"r²SCAN+rVV10": -0.81, "HSE06-D3(BJ)": -0.74, "rev-vdW-DF2": -0.59, "RPBE": 0.39, "ωB97M-V": -0.73}, "agreement": "The slab's 4 methods with dispersion agree on the sign, and span 0.22 eV, or 27% of r²SCAN+rVV10's value. RPBE, without dispersion, has the opposite sign to r²SCAN+rVV10.", "zero_point_term_to_add_eV": {"r²SCAN+rVV10": 0.02}}, {"quantity": "reaction energy", "definition": "The energy of the products apart less that of the reactants apart. It's negative where the step releases energy. The surface after was relaxed from this path's end, and may not be in its lowest form.", "eV": {"r²SCAN+rVV10": -0.51, "HSE06-D3(BJ)": -0.69, "rev-vdW-DF2": -0.7, "RPBE": -1.06, "ωB97M-V": -0.6}, "agreement": "The slab's 4 methods with dispersion agree on the sign, and span 0.19 eV, or 37% of r²SCAN+rVV10's value. RPBE, without dispersion, has the same sign as r²SCAN+rVV10.", "zero_point_term_to_add_eV": {"r²SCAN+rVV10": 0.0}}, {"quantity": "reaction energy before anything leaves", "definition": "The energy of the path's end less that of the reactants apart.", "eV": {"r²SCAN+rVV10": -1.39, "HSE06-D3(BJ)": -1.46, "rev-vdW-DF2": -1.29, "RPBE": -0.64, "ωB97M-V": -1.41}, "agreement": "The slab's 4 methods with dispersion agree on the sign, and span 0.17 eV, or 12% of r²SCAN+rVV10's value. RPBE, without dispersion, has the same sign as r²SCAN+rVV10.", "zero_point_term_to_add_eV": {"r²SCAN+rVV10": 0.02}}, {"quantity": "desorption energy of what leaves", "definition": "The energy of the products apart less that of the path's end. It includes the surface's relaxation afterwards, and no barrier to it was searched for.", "eV": {"r²SCAN+rVV10": 0.87, "HSE06-D3(BJ)": 0.77, "rev-vdW-DF2": 0.59, "RPBE": -0.42, "ωB97M-V": 0.8}, "agreement": "The slab's 4 methods with dispersion agree on the sign, and span 0.28 eV, or 32% of r²SCAN+rVV10's value. RPBE, without dispersion, has the opposite sign to r²SCAN+rVV10.", "zero_point_term_to_add_eV": {"r²SCAN+rVV10": -0.02}}, {"quantity": "reaction energy once the surface has settled", "definition": "The same equation's energy, with the surface after in the lowest form that a separate search found for the ligand on that atom. It was relaxed by DFT, at a cutoff of 570 eV throughout, and no path to it was calculated. This record's doubts don't cover that form. r²SCAN+rVV10 chose that product, and in RPBE the path's own is lower.", "eV": {"r²SCAN+rVV10": -0.95, "rev-vdW-DF2": -0.91, "RPBE": -0.79, "HSE06-D3(BJ)": -0.96, "ωB97M-V": -0.95}, "agreement": "The slab's 4 methods with dispersion agree on the sign, and span 0.05 eV, or 5% of r²SCAN+rVV10's value. RPBE, without dispersion, has the same sign as r²SCAN+rVV10."}], "rate_constants": {"about": "log₁₀ of rates in s⁻¹ over one saddle at one site, by harmonic transition-state theory. Each takes its method's energies, and r²SCAN+rVV10's quantum vibrations of the atoms that the zero-point terms cover, with those under 50 cm⁻¹ raised to that. The spread is that of the methods with dispersion. It isn't the whole error, since tunnelling, other paths, anharmonic motion and the other atoms' entropy are left out. None is given where a barrier is too low for the theory, or from a molecule that the method binds by under 3kT. They haven't been checked against measurements, and aren't rates of growth or etching.", "tables": [{"of": "From the gas over the saddle. It's for a free site and an ideal gas at 1 Torr, and holds while adsorbed molecules mostly desorb again. None is given where they would mostly fill the site. The products lie above this saddle, so the whole step can be far slower.", "rates": [{"celsius": 350, "log10_per_second": {"r²SCAN+rVV10": null, "HSE06-D3(BJ)": null, "rev-vdW-DF2": 4.4, "RPBE": -2.9, "ωB97M-V": null}}]}, {"of": "From the adsorbed complex over the saddle. The molecule can desorb instead, so this doesn't rank gases by how readily they react. The products lie above this saddle, so the whole step can be far slower.", "rates": [{"celsius": 150, "log10_per_second": {"r²SCAN+rVV10": 10.0, "HSE06-D3(BJ)": 10.4, "rev-vdW-DF2": 10.7, "RPBE": null, "ωB97M-V": 10.6}, "spread_in_decades": 0.7}, {"celsius": 250, "log10_per_second": {"r²SCAN+rVV10": 10.4, "HSE06-D3(BJ)": 10.7, "rev-vdW-DF2": 11.0, "RPBE": null, "ωB97M-V": 10.8}, "spread_in_decades": 0.6}, {"celsius": 350, "log10_per_second": {"r²SCAN+rVV10": 10.7, "HSE06-D3(BJ)": 10.9, "rev-vdW-DF2": 11.1, "RPBE": null, "ωB97M-V": 11.0}, "spread_in_decades": 0.4}]}, {"of": "Backwards from the path's end over the saddle. The molecule can desorb instead, so this doesn't rank gases by how readily they react.", "rates": [{"celsius": 150, "log10_per_second": {"r²SCAN+rVV10": 2.5, "HSE06-D3(BJ)": 1.1, "rev-vdW-DF2": 1.7, "RPBE": null, "ωB97M-V": 1.8}, "spread_in_decades": 1.4}, {"celsius": 250, "log10_per_second": {"r²SCAN+rVV10": 4.1, "HSE06-D3(BJ)": 3.0, "rev-vdW-DF2": 3.5, "RPBE": null, "ωB97M-V": 3.6}, "spread_in_decades": 1.1}, {"celsius": 350, "log10_per_second": {"r²SCAN+rVV10": 5.3, "HSE06-D3(BJ)": 4.3, "rev-vdW-DF2": 4.7, "RPBE": null, "ωB97M-V": 4.8}, "spread_in_decades": 1.0}]}]}, "states": {"about": "All of these are r²SCAN+rVV10's, unless a key names another method. An atom's number is its place in the cell, and a bonded neighbour is any atom within about 1.3 times the sum of the covalent radii, which at a saddle can be a mere contact. Energies count from the surface before the step, with any arriving gas far away. An imaginary wavenumber is from DFT's curvature along a direction that the optimiser's model gave, so its size is a lower limit. A slab's gap and edges are those of the whole thin slab at its k-points, surface states and underside included, so they aren't the material's own. Where a molecule has no bound empty level, its LUMO is a state of its box. The dipole is the whole cell's, and is positive where its positive end is on top.", "in_order": [{"state": "the surface before the step", "is": "a minimum", "lengths_Å": {"F147–Zn44": 1.94, "F147–Zn145": 1.9}, "bonded_neighbours_Å": {"Zn44": "F147 1.94, F123 2.00, F126 2.01, F91 2.03, F103 2.08, F100 2.18", "Zn145": "F146 1.90, F147 1.90, F131 2.05, F130 2.05, F100 2.15", "F147": "Zn145 1.90, Zn44 1.94"}, "bader_charges_e": {"Zn44": 1.52, "Zn145": 1.5, "F147": -0.74}, "gap_eV": {"r²SCAN+rVV10": 3.8, "HSE06-D3(BJ)": 5.57}, "band_edges_from_the_vacuum_eV": {"r²SCAN+rVV10": {"highest_filled": -8.19, "lowest_empty": -4.39}, "HSE06-D3(BJ)": {"highest_filled": -9.48, "lowest_empty": -3.91}}, "dipole_e_Å": 0.12}, {"state": "the arriving gas", "is": "a molecule of SiCl₄", "lengths_Å": {"Si148–Cl151": 2.02}, "bonded_neighbours_Å": {"Si148": "Cl152 2.02, Cl149 2.02, Cl150 2.02, Cl151 2.02", "Cl151": "Si148 2.02"}, "bader_charges_e": {"Si148": 3.03, "Cl151": -0.76}, "homo_lumo_gap_eV": {"r²SCAN+rVV10": 7.08, "HSE06-D3(BJ)": 7.89}}, {"state": "the adsorbed complex", "is": "a minimum off the path, the lowest that was found with the gas whole, which may lie at another site", "energy_eV": -0.81, "lengths_Å": {"Si148–Cl151": 2.04, "Cl151–Zn48": 2.69, "Cl149–Zn27": 2.69}, "bonded_neighbours_Å": {"Zn27": "F63 1.97, F66 1.98, F124 1.99, F99 2.03, F102 2.03, Cl149 2.69", "Zn48": "F114 1.97, F121 1.98, F124 1.99, F99 2.03, F96 2.04, Cl151 2.69", "Si148": "Cl152 2.01, Cl150 2.02, Cl149 2.04, Cl151 2.04", "Cl149": "Si148 2.04, Zn27 2.69", "Cl151": "Si148 2.04, Zn48 2.69"}, "bader_charges_e": {"Zn27": 1.5, "Zn48": 1.51, "Si148": 3.03, "Cl149": -0.72, "Cl151": -0.72, "sum over the atoms from the gas": 0.11}, "gap_eV": {"r²SCAN+rVV10": 3.83, "HSE06-D3(BJ)": 5.6}, "dipole_e_Å": 0.59, "other_bonds_since_the_reactants": "Zn27–Cl149 and Zn48–Cl151 formed"}, {"state": "the path's start", "is": "a minimum", "energy_eV": -0.74, "lengths_Å": {"Cl151–Zn145": 2.42, "Si148–F147": 3.29, "Si148–Cl151": 2.1, "F147–Zn44": 1.93, "F147–Zn145": 1.93}}, {"state": "the saddle", "is": "a saddle", "energy_eV": -0.64, "lengths_Å": {"Cl151–Zn145": 2.42, "Si148–F147": 2.31, "Si148–Cl151": 2.13, "F147–Zn44": 1.95, "F147–Zn145": 2.01}, "angles_deg": {"Si148–Cl151–Zn145": 100, "F147–Zn145–Cl151": 76, "Cl151–Si148–F147": 76, "Zn44–F147–Si148": 146, "Zn145–F147–Si148": 108}, "imaginary_wavenumber_per_cm": 80, "bonded_neighbours_Å": {"Zn44": "F147 1.95, F91 1.98, F123 2.00, F126 2.01, F103 2.07, F100 2.12", "Zn145": "F146 1.91, F147 2.01, F131 2.07, F130 2.07, F100 2.27, Cl151 2.42", "F147": "Zn44 1.95, Zn145 2.01", "Si148": "Cl150 2.00, Cl152 2.05, Cl149 2.05, Cl151 2.13", "Cl151": "Si148 2.13, Zn145 2.42"}, "bader_charges_e": {"Zn44": 1.53, "Zn145": 1.46, "F147": -0.78, "Si148": 3.01, "Cl151": -0.69}, "gap_eV": {"r²SCAN+rVV10": 3.82, "HSE06-D3(BJ)": 5.2}, "dipole_e_Å": 0.24}, {"state": "the path's end", "is": "a minimum", "energy_eV": -1.39, "lengths_Å": {"Cl151–Zn145": 2.1, "Si148–F147": 1.6, "Si148–Cl151": 3.98, "F147–Zn44": 2.43, "F147–Zn145": 2.91}, "bonded_neighbours_Å": {"Zn44": "F123 1.96, F91 1.98, F126 2.00, F100 2.00, F103 2.01", "Zn145": "F146 1.90, F130 1.99, F131 2.20, Cl151 2.10", "F147": "Si148 1.60", "Si148": "F147 1.60, Cl152 1.98, Cl150 1.99, Cl149 2.05", "Cl151": "Zn145 2.10"}, "bader_charges_e": {"Zn44": 1.53, "Zn145": 1.35, "F147": -0.87, "Si148": 3.13, "Cl151": -0.61}, "gap_eV": {"r²SCAN+rVV10": 2.97, "HSE06-D3(BJ)": 4.1}, "dipole_e_Å": -0.01, "other_bonds_since_the_reactants": "Zn46–Cl149 formed, and F100–Zn145 parted"}, {"state": "the surface after the step", "is": "a minimum", "lengths_Å": {"Cl151–Zn145": 2.09}, "bonded_neighbours_Å": {"Zn44": "F123 1.95, F91 1.96, F103 2.00, F100 2.00, F126 2.01", "Zn145": "F146 1.90, F130 2.01, F131 2.22, Cl151 2.09", "Cl151": "Zn145 2.09"}, "bader_charges_e": {"Zn44": 1.52, "Zn145": 1.33, "Cl151": -0.59}, "gap_eV": {"r²SCAN+rVV10": 2.71, "HSE06-D3(BJ)": 3.85}, "band_edges_from_the_vacuum_eV": {"r²SCAN+rVV10": {"highest_filled": -7.77, "lowest_empty": -5.06}, "HSE06-D3(BJ)": {"highest_filled": -8.45, "lowest_empty": -4.6}}, "dipole_e_Å": -0.49, "other_bonds_since_the_reactants": "F100–Zn145 parted"}, {"state": "the leaving gas", "is": "a molecule of SiCl₃F", "lengths_Å": {"Si148–F147": 1.57}, "bonded_neighbours_Å": {"F147": "Si148 1.57", "Si148": "F147 1.57, Cl149 2.01, Cl150 2.01, Cl152 2.01"}, "bader_charges_e": {"F147": -0.86, "Si148": 3.14}, "homo_lumo_gap_eV": {"r²SCAN+rVV10": 7.46, "HSE06-D3(BJ)": 8.19}}]}, "structures": {"about": "Positions in Å of the reacting groups and the atoms that hold them, with the vacuum along +z. The minima and saddles are r²SCAN+rVV10's. The slab is periodic in its plane, so two bonded atoms may be printed a cell apart.", "the path's start": "Zn44 9.94 9.40 13.94; Zn46 9.98 12.51 13.78; F91 9.86 9.40 11.92; F100 11.34 7.80 13.64; F103 11.27 11.00 13.77; F123 8.72 7.80 13.87; F126 8.74 11.02 14.06; F130 13.13 6.44 15.11; F131 13.13 9.17 15.09; Zn145 11.73 7.78 15.86; F146 10.44 6.37 15.79; F147 10.45 9.22 15.80; Si148 11.57 9.71 18.85; Cl149 12.20 11.20 17.67; Cl150 9.59 9.50 18.86; Cl151 12.43 7.92 18.17; Cl152 12.29 9.92 20.72", "the saddle": "Zn44 9.93 9.40 13.84; Zn46 9.99 12.49 13.86; F91 9.83 9.39 11.86; F100 11.33 7.83 13.65; F103 11.28 10.97 13.66; F123 8.71 7.81 13.87; F126 8.72 11.00 14.01; F130 13.12 6.47 15.13; F131 13.11 9.19 15.09; Zn145 11.76 7.84 15.88; F146 10.44 6.47 15.82; F147 10.40 9.31 15.73; Si148 10.18 10.29 17.81; Cl149 10.59 11.95 16.68; Cl150 8.36 9.47 17.64; Cl151 11.78 8.90 18.06; Cl152 10.26 11.08 19.70", "the path's end": "Zn44 10.00 9.36 13.80; Zn46 9.95 12.49 13.87; F91 9.82 9.39 11.83; F100 11.31 7.87 13.52; F103 11.25 10.93 13.84; F123 8.75 7.85 13.98; F126 8.74 10.90 13.96; F130 13.22 6.34 15.08; F131 13.01 9.11 15.15; Zn145 12.21 7.47 16.39; F146 10.56 6.75 15.78; F147 10.40 9.73 16.17; Si148 10.42 10.85 17.32; Cl149 9.64 12.54 16.46; Cl150 9.21 10.24 18.78; Cl151 12.72 7.80 18.40; Cl152 12.28 11.23 17.90"}, "notes_on_the_results": {"doubts": ["One of the potential's lowest adsorbed complexes reacted as DFT relaxed it, by this step or another, so there may be a way with no barrier.", "This path leaves the surface 0.44 eV above its lowest form, so its reaction energy, and any rise to its products, overstate what the exchange has to cost."]}, "run_times": ["search for a molecule's low forms with the learned potential OrbMol-v2, 2 runs (5 atoms): 13 to 18 s each on 8 vCPUs (AMD EPYC).", "search for the step's paths with the learned potential PET-MAD and D3(BJ) (152 atoms): 4,944 s on 16 vCPUs (Intel Xeon).", "r²SCAN+rVV10 relaxation, with the learned potential PET-MAD choosing the steps, 12 runs (147 to 152 atoms): 62 to 227 s each on 16 vCPUs (AMD EPYC, Intel Xeon).", "r²SCAN+rVV10 single point, with a search for lower electronic states, 15 runs (147 to 152 atoms): 62 to 350 s each on 16 vCPUs (AMD EPYC, AMD EPYC 9755, Intel Xeon, Intel Xeon 6975P-C).", "r²SCAN+rVV10 relaxation of a molecule in the DFT code, with the learned potential PET-MAD choosing the steps, 3 runs (5 atoms): 16 to 54 s each on 8 vCPUs (AMD EPYC, Intel Xeon).", "r²SCAN+rVV10 single point of a molecule in the DFT code, with a search for lower electronic states, 5 runs (5 atoms): 22 to 35 s each on 8 vCPUs (AMD EPYC, AMD EPYC 9755).", "r²SCAN+rVV10 search for saddles and their ends in the DFT code, with the learned potential PET-MAD choosing the steps (152 atoms): 3,016 s on 16 vCPUs (AMD EPYC).", "rev-vdW-DF2 single point of a molecule in the DFT code, with a search for lower electronic states, 4 runs (5 atoms): 15 to 26 s each on 8 vCPUs (AMD EPYC, AMD EPYC 9755).", "RPBE single point of a molecule in the DFT code, with a search for lower electronic states, 4 runs (5 atoms): 8 to 12 s each on 8 vCPUs (AMD EPYC).", "HSE06-D3(BJ) single point of a molecule in the DFT code, with a search for lower electronic states, 4 runs (5 atoms): 16 to 28 s each on 8 vCPUs (AMD EPYC).", "ωB97M-V single point of a molecule in the DFT code, with a search for lower electronic states, 4 runs (5 atoms): 55 to 180 s each on 8 vCPUs (AMD EPYC, Intel Xeon).", "rev-vdW-DF2 single point, with a search for lower electronic states, 3 runs (147 atoms): 76 to 188 s each on 16 vCPUs (AMD EPYC, Intel Xeon).", "RPBE single point, with a search for lower electronic states, 3 runs (147 atoms): 43 to 112 s each on 16 vCPUs (AMD EPYC, Intel Xeon).", "HSE06-D3(BJ) single point, with a search for lower electronic states (147 atoms): 22 s on one H100.", "ωB97M-V single point, with a search for lower electronic states (147 atoms): 42 s on one H100.", "rev-vdW-DF2 single points on 4 structures in the DFT code, with a search for lower electronic states (152 atoms): 288 s on 16 vCPUs (AMD EPYC).", "RPBE single points on 4 structures in the DFT code, with a search for lower electronic states (152 atoms): 232 s on 16 vCPUs (AMD EPYC).", "HSE06-D3(BJ) single points on 4 structures in the DFT code, with a search for lower electronic states (152 atoms): 79 s on one H100.", "ωB97M-V single points on 4 structures in the DFT code, with a search for lower electronic states (152 atoms): 186 s on one H100.", "r²SCAN+rVV10 force constants by finite differences in the DFT code, 5 runs (147 to 152 atoms): 923 to 1,570 s each on 16 vCPUs (AMD EPYC, Intel Xeon 6975P-C).", "r²SCAN+rVV10 force constants by finite differences in the DFT code, 2 runs (5 atoms): 74 to 129 s each on 8 vCPUs (AMD EPYC).", "search for bound states with the learned potential PET-MAD and D3(BJ) (152 atoms): 431 s on 16 vCPUs (AMD EPYC).", "HSE06-D3(BJ) single point, with a search for lower electronic states, 2 runs (147 atoms): 349 to 381 s each on 16 vCPUs (AMD EPYC, Intel Xeon).", "ωB97M-V single point, with a search for lower electronic states, 2 runs (147 atoms): 1,938 to 2,046 s each on 16 vCPUs (AMD EPYC, Intel Xeon).", "search for low forms with the learned potential PET-MAD and D3(BJ) (147 atoms): 1,484 s on 16 vCPUs (AMD EPYC).", "r²SCAN+rVV10 relaxation of a molecule in the DFT code, with the learned potential OrbMol-v2 choosing the steps, 2 runs (5 atoms): 16 to 17 s each on 16 vCPUs (AMD EPYC)."]}